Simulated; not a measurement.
{"formula": "Ni3GeSe2S2", "space_group": "C2", "property": "lattice thermal conductivity", "of": {"temperature_K": 600}, "method": {"name": "the phonons' Boltzmann equation by relaxation times, with three-phonon and isotope scattering but none by electrons or spins, and wave-like tunnelling between branches, on forces from r²SCAN", "program": "The DFT code and phono3py 4.13, with our own scripts for the force constants", "known_error": "In our tests near 300 K, some in PBEsol, crystals that were too anharmonic for this method or had imaginary modes came out at 0.3 to 4 times the measured value."}, "notes": ["Se and S are ordered here on sites with like surroundings, over which a real sample may mix them at random. The conductivity is the ordered model's. Scattering by disorder is left out, so the disordered alloy's may be several times lower, above all where it mixes unlike masses.", "The forces are those of the antiferromagnetic state that was calculated, at 0 K. Heat that the spins carry is left out, and so is their scattering of phonons. That scattering would lower the lattice's part, above all where the spins are disordered. In our test at 300 K, MnF₂, MnO and MnTe, and NiO and Fe₂O₃ with a U, came out at 0.7 to 1.4 times their measured conductivities, but Cr₂O₃ at 3.4 times.", "Wavevectors q are in the reciprocal axes of the conventional cell.", "The remaining notes are on the crystal's structure and ground state.", "r²SCAN's large moments can open a gap in a chalcogenide or pnictide of Fe, Co or Ni that is really a metal, as FeSe is, though a real gap may also be over twice as wide.", "r²SCAN can choose the wrong magnetic order, or give one to a crystal that really has none."], "caution": "Some of these results are doubtful; see the notes after them.", "structure": {"cell": {"a": 11.891, "b": 5.171, "c": 5.372, "beta": 115.61}, "sites": [["Ni", "2a", 0, 0, 0], ["Ni", "4c", 0.2483, 0.4447, 0.2158], ["Ge", "2b", 0, 0.4591, 0.5], ["Se", "4c", 0.1311, 0.7249, 0.3631], ["S", "4c", 0.1257, 0.2086, 0.8657]], "relaxed_in": "r²SCAN", "starting_structure": "a calculated one from the Open Quantum Materials Database"}, "values": {"conductivity_W_per_m_K": null}, "ground_state": {"method": "r²SCAN", "program": "dft", "energy_above_hull_meV_per_atom": 84, "magnetic_order": "antiferromagnetic"}, "notes_on_the_results": {"notes": ["The conductivity isn't settled, since the fitted force constants give imaginary phonons, among them a long sound wave of 11i cm⁻¹ at q = (1/6, 0, 1/12) (in the Brillouin zone of C2), moving the atoms mostly along b, with 40% of its kinetic energy on Ni (25% on Ni2 and 15% on Ni1), 28% on Se, 17% on Ge and 15% on S, which may be the fit's error or a real instability.", "With the imaginary modes simply left out, phono3py gives 0.79 W/(m K) at 600 K, as a mean over directions, with principal values from 0.68 to 0.96. That is by relaxation times and tunnelling, and without four-phonon scattering. It may be far off, and counts as no value. In our test in DFT, five real crystals with modes of up to 110i cm⁻¹ came out at 0.3 to 1.9 times their measured conductivities.", "As calculated, the crystal has no gap, or one of under 0.1 eV. Heat that electrons carry, which is most of a good metal's, is left out, and so is their scattering of phonons. An element's sites are numbered in the order in which the structure lists them.", "A separate calculation of its harmonic spectrum, by frozen waves, found no imaginary mode at its own wavevectors."]}, "run_times": {"this_property": ["Drawing of randomly displaced supercells: 2 s on 4 vCPUs (Intel Xeon).", "r²SCAN single point, 90 runs (spin-polarised): from 41 s (48 atoms, 16 k-points) to 7.7 min (80 atoms, 18 k-points) on 16 vCPUs, summing to 3.8 h.", "phono3py, harmonic phonons, after a fit of force constants to given forces (8 atoms, 1,430 q-points): 68 s on 16 vCPUs (AMD EPYC).", "phono3py, phonon Boltzmann transport by relaxation times with three-phonon scattering, after a fit of force constants to given forces (8 atoms, 1,430 q-points): 3.8 min on 16 vCPUs (AMD EPYC).", "Together these used 62 vCPU-hours."]}}